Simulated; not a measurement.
{"formula": "BaAgAs", "space_group": "P-6m2", "property": "Raman spectrum", "method": {"name": "harmonic modes at Γ, from force constants by displacements in r²SCAN+rVV10, and Born charges and Raman tensors by perturbation theory in r²SCAN, with Placzek's formula for a powder's areas at 532 nm and 300 K, off resonance", "program": "The DFT code, with our own scripts for the modes, their symmetries and their areas", "known_error": "In our tests on 40 insulators, half of 110 measured Raman lines were met within 1.4%, and nine in ten within 7%."}, "notes": ["Strongest means of largest area. Widths aren't calculated, and a narrow line may stand taller.", "Only a few kinds of bond are examined in naming a mode's motion, so it may also stretch others.", "Stability away from Γ wasn't calculated."], "caution": "Some of these results are doubtful; see the notes after them.", "values": {"lines_allowed_by_symmetry": 11, "strongest_line_cm-1": null, "strongest_line_percent_of_area": null, "strongest_line_efficiency_1e-9_per_cm_per_sr": null, "total_efficiency_1e-9_per_cm_per_sr": null, "lines": [{"frequency_cm-1": 47, "symmetry": "E″", "area_percent_of_strongest": null, "kinetic_energy_and_motion": "Ba 39%, Ag 38%, As 22%"}, {"frequency_cm-1": 50, "symmetry": "E′", "area_percent_of_strongest": null, "kinetic_energy_and_motion": "Ba 44%, Ag 37%, As 19%"}, {"frequency_cm-1": 71, "symmetry": "A1′", "area_percent_of_strongest": null, "kinetic_energy_and_motion": "Ag 83%"}, {"frequency_cm-1": 81, "symmetry": "E′", "area_percent_of_strongest": null, "kinetic_energy_and_motion": "Ba 56%, Ag 32%"}, {"frequency_cm-1": 83, "symmetry": "E″", "area_percent_of_strongest": null, "kinetic_energy_and_motion": "Ba 60%, Ag 29%"}, {"frequency_cm-1": 94, "symmetry": "E′", "area_percent_of_strongest": null, "kinetic_energy_and_motion": "Ba 56%, Ag 33%"}, {"frequency_cm-1": 100, "symmetry": "A1′", "area_percent_of_strongest": null, "kinetic_energy_and_motion": "As 59%, Ba 27%"}, {"frequency_cm-1": 138, "symmetry": "A1′", "area_percent_of_strongest": null, "kinetic_energy_and_motion": "Ba 61%, As 36%"}, {"frequency_cm-1": 162, "symmetry": "E″", "area_percent_of_strongest": null, "kinetic_energy_and_motion": "As 67%, Ag 33%; stretches Ag–As"}, {"frequency_cm-1": 162, "symmetry": "E′", "area_percent_of_strongest": null, "kinetic_energy_and_motion": "As 66%, Ag 33%; stretches Ag–As"}, {"frequency_cm-1": 167, "symmetry": "E′", "area_percent_of_strongest": null, "kinetic_energy_and_motion": "As 69%, Ag 31%; stretches Ag–As"}], "optical_modes_by_where_symmetry_allows_them": {"Raman": "3A1′ + 3E″", "infrared": "5A2″", "Raman and infrared": "5E′"}, "mean_electronic_permittivity": 12.65}, "structure": {"cell": {"a": 4.594, "c": 13.46}, "sites": [["Ba", "1a", 0, 0, 0], ["Ba", "2g", 0, 0, 0.3342], ["Ag", "1d", "1/3", "2/3", 0.5], ["Ag", "2i", "2/3", "1/3", 0.1669], ["As", "1f", "2/3", "1/3", 0.5], ["As", "2h", "1/3", "2/3", 0.1696]], "relaxed_in": "r²SCAN+rVV10", "starting_structure": "a calculated one from the Alexandria database"}, "ground_state": {"method": "r²SCAN+rVV10", "program": "dft", "energy_above_hull_meV_per_atom": 9, "magnetic_order": "none"}, "notes_on_the_results": {"notes": ["In r²SCAN+rVV10 the crystal has almost no gap, so any laser would be in resonance.", "In r²SCAN+rVV10 the least direct gap is only 0.37 eV, under our limit of 0.7 eV, below which a response of third order depends strongly on the gap, and may not be converged. So the lines' areas are unsettled, and nothing that rests on them counts as a value.", "Its lines under 50 cm⁻¹ aren't counted among the strongest, in the shares or in the efficiencies. They lie close to the laser's own line, and their areas go nearly as the inverse square of an unsure frequency. As calculated, and in percent of the strongest line above 50 cm⁻¹, the area is under 1 at 47 cm⁻¹.", "By the unsettled areas, the line of largest area above 50 cm⁻¹, at 167 cm⁻¹ and of symmetry E′, has an efficiency of 34944 × 10⁻⁹ per cm and steradian, and 69% of the area of all the transverse lines above 50 cm⁻¹. Together, they have 50651 × 10⁻⁹ per cm and steradian.", "For the three strongest lines above 50 cm⁻¹ by the unsettled areas, the sites with at least 15% of the kinetic energy are: As1 (48%), Ag1 (22%) and As2 (20%) in the E′ line at 167 cm⁻¹; Ba2 (61%) and As2 (36%) in the A1′ line at 138 cm⁻¹; Ba1 (43%) and Ag1 (17%) in the E′ line at 81 cm⁻¹. An element's sites are numbered in the structure's order.", "With a least direct gap of only 0.37 eV in r²SCAN+rVV10, the Raman strengths are rough, and in our test a gap of 1.2 eV gave ZnO the wrong strongest line. They grow fast as a gap narrows, so any error in the gap shows in them, and a laser of 2.33 eV that is near the real gap, or above it, gives other strengths, by resonance.", "Polar modes are given at their transverse frequencies, with only the Raman area that is scattered within about 15 cm⁻¹ of those. Their longitudinal and oblique waves scatter at other frequencies, up to 185 cm⁻¹, and are left out of the lines, the total and the shares.", "The remaining notes are on the crystal's structure and ground state.", "The crystal lies 9 meV per atom above another structure of this formula, a measured one (COD 7209304) in space group P6_3/mmc.", "In r²SCAN+rVV10, a gap as narrow as this crystal's is often half the real one, or less."]}, "run_times": {"this_property": ["r²SCAN+rVV10 finite-difference Γ-point phonons with their ground state (9 atoms, 192 k-points): 2.0 min on 16 vCPUs (Intel Xeon).", "r²SCAN DFPT permittivity and Born charges with their ground state (9 atoms, 192 k-points, 507-point k-mesh for the density and further k-points of its own for the field's response): 1.9 min on 16 vCPUs (Intel Xeon).", "r²SCAN DFPT Raman tensors and χ⁽²⁾ with their ground state (9 atoms, 50 k-points, 484-point k-mesh for the density and further k-points of its own for the field's response): 36 min on 16 vCPUs (Intel Xeon).", "Together these used 11 vCPU-hours."]}}